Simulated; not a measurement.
{"formula": "C6H5N3O", "space_group": "P2_1/c", "property": "Bader charges", "method": {"name": "r²SCAN+rVV10, with Bader's analysis of the density", "program": "our DFT code", "known_error": "In our tests on over 100 crystals, our DFT code's and VASP's mean charges of an element differed by 0.01 e in the median, and by about 0.3 e at most, in perchlorates, where our DFT code's match a calculation with all the electrons."}, "notes": ["Sites are numbered by element in the order of the structure's list, and are given only where an element's atoms differ by 0.05 e or more.", "A Bader charge is not an oxidation state: in a salt it's usually smaller, and in an alloy it also counts how the atoms share the space.", "Our own script averages the atoms' charges, and gives any maximum of the density on a bond between two like atoms of a non-metal or metalloid to those atoms.", "The remaining notes are on the crystal's structure and ground state.", "In a crystal of molecules, the gap in r²SCAN+rVV10 was typically 35 to 45% narrower than by G₀W₀ in our tests."], "structure": {"cell": {"a": 4.761, "b": 19.764, "c": 6.814, "beta": 117.01}, "sites": [["C", "4e", 0.0141, 0.1168, 0.0663], ["C", "4e", 0.1103, 0.6912, 0.2318], ["C", "4e", 0.1157, 0.1429, 0.2802], ["C", "4e", 0.1934, 0.0678, 0.0212], ["C", "4e", 0.3393, 0.692, 0.449], ["C", "4e", 0.4531, 0.5765, 0.0883], ["H", "4e", 0.11, 0.7203, 0.0978], ["H", "4e", 0.2337, 0.5578, 0.9568], ["H", "4e", 0.3975, 0.639, 0.7376], ["H", "4e", 0.3902, 0.5149, 0.3095], ["H", "4e", 0.4478, 0.2219, 0.9734], ["O", "4e", 0.135, 0.0414, 0.8405], ["N", "4e", 0.2643, 0.6474, 0.5703], ["N", "4e", 0.3864, 0.1219, 0.4571], ["N", "4e", 0.4616, 0.05, 0.2094]], "relaxed_in": "r²SCAN+rVV10", "starting_structure": "a measured one from the Crystallography Open Database"}, "values": {"mean_charges_e": {"C": 0.65, "H": 0.29, "O": -1.26, "N": -1.35}, "charges_of_unlike_sites_e": {"C1": 0.44, "C2": -0.03, "C3": 0.49, "C4": 1.43, "C5": 0.4, "C6": 1.16, "H1": 0.09, "H2": 0.17, "H3": 0.53, "H4": 0.53, "H5": 0.1}, "mean_basin_volumes_Å3": {"C": 8.8, "H": 4.7, "O": 17.2, "N": 14.9}}, "ground_state": {"method": "r²SCAN+rVV10", "program": "our DFT code", "energy_above_hull_meV_per_atom": 166, "magnetic_order": "none"}, "notes_on_the_results": {"notes": ["The basins leave out 3% of the cell, where the density is under 0.001 electrons per bohr³."]}, "run_times": {"this_property": ["Our DFT code, r²SCAN+rVV10 single point with Bader charges (60 atoms, 70 k-points): 39 s on 16 vCPUs (AMD EPYC)."]}}